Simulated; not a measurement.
{"formula": "In3AlAs4", "space_group": "P-43m", "property": "Seebeck coefficient against doping and temperature", "of": {"carriers": "holes"}, "method": {"name": "Boltzmann equation at a constant relaxation time, on HSE06's bands with spin–orbit coupling, as our own script fitted them to its levels and r²SCAN's", "program": "The DFT code and BoltzTraP2 26.3.1", "known_error": "In our tests on 16 doped crystals with gaps under 1 eV in r²SCAN, it missed 66 measured coefficients by 20 μV/K in the median, and nine in ten by under 70."}, "notes": ["BoltzTraP2 interpolated the bands from 118 k-points that symmetry leaves distinct, and misses further points near the edges by about 1 meV.", "Each mass is that of one parabolic band with as many holes and the same conductivity or Seebeck coefficient.", "While one sign of carrier conducts, the coefficient depends on how the relaxation time changes with energy, and not on its length. The second set of values has scattering in proportion to the density of states, which in doped crystals missed measurements by more, nearly always falling short, and sometimes had the wrong sign.", "Doping only moves the Fermi level in the static crystal's bands, which is crude at 10²¹ per cm³. Phonon drag and polarons are left out, and whether the crystal can be so doped or so heated isn't calculated."], "caution": "Some of these results are doubtful; see the notes after them.", "structure": {"cell": {"a": 5.972}, "sites": [["In", "3c", 0, 0.5, 0.5], ["Al", "1a", 0, 0, 0], ["As", "4e", 0.2391, 0.2391, 0.2391]], "relaxed_in": "r²SCAN+rVV10", "starting_structure": "an ordered model of a disordered alloy, made by putting other elements into a structure from the Materials Project or the Crystallography Open Database and relaxing it with the learned potential PET-OMat"}, "values": {"net_doping_per_cm3": [1e+18, 1e+19, 1e+20, 1e+21], "seebeck_coefficient_microvolt_per_K": {"300 K": [479, 285, 120, 42], "600 K": [586, 389, 206, 82], "900 K": [634, 456, 266, 118]}, "seebeck_coefficient_with_scattering_by_density_of_states_microvolt_per_K": {"300 K": [419, 228, 74, 19], "600 K": [515, 320, 141, 39], "900 K": [-8, 369, 192, 61]}, "conductivity_over_relaxation_time_1e18_per_ohm_m_s": {"300 K": [0.051, 0.51, 4.9, 45], "600 K": [0.049, 0.49, 4.8, 45], "900 K": [0.048, 0.47, 4.7, 44]}, "undoped_seebeck_coefficient_microvolt_per_K": {"600 K": -588, "900 K": -374}, "undoped_seebeck_coefficient_with_scattering_by_density_of_states_microvolt_per_K": {"600 K": -752, "900 K": -488}, "undoped_conductivity_over_relaxation_time_1e18_per_ohm_m_s": {"600 K": 0.00045, "900 K": 0.017}, "undoped_carriers_of_each_sign_per_cm3": {"600 K": 1100000000000000.0, "900 K": 4.5e+16}, "fermi_level_below_the_valence_band_top_eV": {"300 K": [-0.08, -0.01, 0.08, 0.32], "600 K": [-0.21, -0.09, 0.05, 0.31], "900 K": [-0.38, -0.2, 0.0, 0.29]}, "conductivity_mass_in_electron_masses": {"300 K": [0.55, 0.55, 0.57, 0.63], "600 K": [0.58, 0.58, 0.59, 0.63], "900 K": [0.6, 0.6, 0.6, 0.64]}, "seebeck_mass_in_electron_masses": {"300 K": [0.89, 0.9, 0.98, 1.4], "600 K": [1.0, 1.0, 1.1, 1.4], "900 K": [1.2, 1.2, 1.2, 1.5]}, "highest_power_factor_over_relaxation_time_1e10_W_per_m_K2_s": {"300 K": 8.0, "600 K": 30, "900 K": 61}, "doping_at_that_power_factor_per_cm3": {"300 K": 1e+21, "600 K": 1e+21, "900 K": 1e+21}, "seebeck_coefficient_at_that_power_factor_microvolt_per_K": {"300 K": 42, "600 K": 82, "900 K": 118}, "with_a_coefficient_of_at_least_100_microvolt_per_K": {"highest_power_factor_over_relaxation_time_1e10_W_per_m_K2_s": {"300 K": 7.3, "600 K": 29}, "doping_at_that_power_factor_per_cm3": {"300 K": 1e+20, "600 K": 6e+20}, "seebeck_coefficient_at_that_power_factor_microvolt_per_K": {"300 K": 101, "600 K": 102}}, "gap_of_these_bands_eV": 0.93}, "ground_state": {"method": "r²SCAN+rVV10", "program": "dft", "energy_above_hull_meV_per_atom": 8, "magnetic_order": "none"}, "notes_on_the_results": {"notes": ["The bands are r²SCAN's, corrected by a fit to HSE06's own levels at 34 k-points. Near the edges the fit misses a point that is left out of it by about 1 meV, on average.", "The bands have a gap of 0.93 eV, against a gap of 0.67 eV in r²SCAN with spin–orbit coupling. HSE06 was made self-consistent on a thin k-mesh, which can widen a narrow gap by about 0.05 eV.", "Within 0.3 eV of their top, the valence bands have maxima at Γ (one valley, shared by 2 bands).", "The undoped crystal's own electrons and holes change the coefficient by 10 μV/K or more up to 10¹⁸ per cm³ at 900 K, and the second set's often at heavier doping and lower temperature too. Those values hang on the gap, and on giving electrons and holes the same relaxation time.", "The undoped values hang on the gap, and the coefficient above all on the assumption that electrons and holes have the same relaxation time. At 600 and 900 K they hold only for a perfect crystal, since a real one's defects can outnumber so few carriers. At 600 K the coefficient can be tens of μV/K off, since the sums count no state over 18 kT from the Fermi level. At 300 K the gap is too wide for the sums to give them.", "The highest power factor is sought among the dopings of 10¹⁷ to 10²¹ per cm³ that give the coefficient the carriers' own sign, and leave the Fermi level within 0.5 eV of the gap. At 300, 600 and 900 K it is still rising at one of those limits. At 300 and 600 K its coefficient is under 100 μV/K in size, so the carriers' own conduction of heat would leave a poor thermoelectric.", "The remaining notes are on the crystal's structure and ground state.", "At its size, the gap in r²SCAN+rVV10 is typically 20 to 40% too narrow, by our tests, and can be under half the real one."]}, "run_times": {"this_property": ["r²SCAN single point, 2 runs (8 atoms): 5 s (54 k-points) and 7 s (256 k-points) on 4 vCPUs (AMD EPYC).", "r²SCAN single point with band energies, 2 runs (8 atoms, 108 k-points): 5 s (bands at 3 k-points) and 12 s (bands at 51 k-points) on 4 vCPUs (AMD EPYC).", "r²SCAN+SOC single point with band energies, 3 runs (8 atoms, 5×5×5 k-mesh): from 11 s (bands at 19 k-points) to 22 s (bands at 67 k-points) on 16 vCPUs (AMD EPYC), summing to 52 s.", "r²SCAN+SOC single point with band energies, 2 runs (8 atoms, 5×5×5 k-mesh): 16 s (bands at 4 k-points) and 20 s (bands at 8 k-points) on 4 vCPUs (AMD EPYC).", "Gaussian-process model of a hybrid's correction to the bands, 3 runs: 2 s each on 4 vCPUs (AMD EPYC), summing to 6 s.", "HSE06+SOC single point with band energies, 2 runs (8 atoms, 3×3×3 k-mesh, light settings): 96 s (bands at 12 k-points) and 3.8 min (bands at 18 k-points) on 16 vCPUs (AMD EPYC).", "BoltzTraP2, band interpolation and Boltzmann transport (8 atoms, 18 bands, 118 irreducible k-points): 12 s on 4 vCPUs (AMD EPYC).", "BoltzTraP2, band interpolation and search for valleys (8 atoms, 18 bands, 118 irreducible k-points): 8 s on 4 vCPUs (AMD EPYC).", "Together these used 1.8 vCPU-hours."]}}